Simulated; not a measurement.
{"formula": "KLiO", "space_group": "Cmce", "property": "Seebeck coefficient against doping and temperature", "of": {"carriers": "holes"}, "method": {"name": "Boltzmann equation at a constant relaxation time, on r²SCAN's bands with spin–orbit coupling", "program": "The DFT code and BoltzTraP2 26.3.1", "known_error": "In our only tests with gaps over 1 eV in r²SCAN, on three oxides and TiCoSb, whose gaps reach 2.2 eV, it fell short of all 14 measured coefficients, typically by a third."}, "notes": ["BoltzTraP2 interpolated the bands from 215 k-points that symmetry leaves distinct, and misses further points near the edges by about 1 meV.", "Each mass is that of one parabolic band with as many holes and the same conductivity or Seebeck coefficient.", "While one sign of carrier conducts, the coefficient depends on how the relaxation time changes with energy, and not on its length. The second set of values has scattering in proportion to the density of states, which in doped crystals missed measurements by more, nearly always falling short, and sometimes had the wrong sign.", "Doping only moves the Fermi level in the static crystal's bands, which is crude at 10²¹ per cm³. Phonon drag and polarons are left out, and whether the crystal can be so doped or so heated isn't calculated.", "The remaining notes are on the crystal's structure and ground state.", "The gap in r²SCAN is typically 20 to 30% too narrow, by our tests."], "caution": "Some of these results are doubtful; see the notes after them.", "structure": {"cell": {"a": 8.586, "b": 6.357, "c": 6.392}, "sites": [["K", "8d", 0.1771, 0, 0], ["Li", "8f", 0, 0.1249, 0.3739], ["O", "8f", 0, 0.1699, 0.6668]], "relaxed_in": "r²SCAN", "starting_structure": "a calculated one from the Materials Project"}, "values": {"net_doping_per_cm3": [1e+18, 1e+19, 1e+20, 1e+21], "seebeck_coefficient_microvolt_per_K": {"300 K": [815, 617, 418, 220], "600 K": [863, 664, 466, 266], "900 K": [886, 687, 489, 289]}, "seebeck_coefficient_with_scattering_by_density_of_states_microvolt_per_K": {"300 K": [805, 606, 408, 211], "600 K": [846, 648, 450, 249], "900 K": [867, 669, 470, 270]}, "seebeck_coefficient_by_axis_microvolt_per_K": {"a": {"300 K": [803, 605, 407, 215], "600 K": [901, 703, 505, 310], "900 K": [968, 770, 572, 376]}, "b": {"300 K": [815, 616, 418, 219], "600 K": [861, 663, 464, 264], "900 K": [884, 685, 486, 287]}, "c": {"300 K": [816, 618, 419, 220], "600 K": [864, 665, 467, 267], "900 K": [886, 688, 489, 290]}}, "conductivity_over_relaxation_time_1e18_per_ohm_m_s": {"300 K": [0.0066, 0.066, 0.66, 6.8], "600 K": [0.0066, 0.066, 0.66, 6.6], "900 K": [0.0058, 0.058, 0.58, 5.7]}, "conductivity_over_relaxation_time_by_axis_1e18_per_ohm_m_s": {"a": {"300 K": [0.00012, 0.0012, 0.012, 0.12], "600 K": [0.00013, 0.0013, 0.013, 0.13], "900 K": [0.00015, 0.0015, 0.015, 0.16]}, "b": {"300 K": [0.01, 0.1, 1.0, 10], "600 K": [0.01, 0.1, 1.0, 10], "900 K": [0.0088, 0.088, 0.88, 8.6]}, "c": {"300 K": [0.0095, 0.095, 0.96, 9.8], "600 K": [0.0096, 0.096, 0.96, 9.6], "900 K": [0.0085, 0.085, 0.85, 8.4]}}, "fermi_level_below_the_valence_band_top_eV": {"300 K": [-0.18, -0.12, -0.06, 0.0], "600 K": [-0.41, -0.29, -0.17, -0.05], "900 K": [-0.66, -0.48, -0.3, -0.11]}, "conductivity_mass_in_electron_masses": {"300 K": [4.3, 4.3, 4.3, 4.2], "600 K": [4.3, 4.3, 4.3, 4.3], "900 K": [4.8, 4.8, 4.8, 4.9]}, "seebeck_mass_in_electron_masses": {"300 K": [12, 12, 12, 11], "600 K": [8.7, 8.7, 8.7, 8.3], "900 K": [6.9, 6.9, 6.9, 6.7]}, "highest_power_factor_over_relaxation_time_1e10_W_per_m_K2_s": {"300 K": 33, "600 K": 47, "900 K": 48}, "doping_at_that_power_factor_per_cm3": {"300 K": 1e+21, "600 K": 1e+21, "900 K": 1e+21}, "seebeck_coefficient_at_that_power_factor_microvolt_per_K": {"300 K": 220, "600 K": 266, "900 K": 289}, "gap_of_these_bands_eV": 3.24}, "ground_state": {"method": "r²SCAN", "program": "dft", "energy_above_hull_meV_per_atom": 8, "magnetic_order": "none"}, "notes_on_the_results": {"notes": ["The bands have a gap of 3.24 eV, against a gap of 3.25 eV without spin–orbit coupling.", "Within 0.3 eV of their top, the valence bands have maxima at Γ (one valley), at Γ (one valley, 0.02 eV lower), at the zone-boundary point k = (1, 0, 0) (one valley, 0.07 eV lower) and at Γ (one valley, 0.29 eV lower). Here k is in the reciprocal axes of the conventional cell. Valleys with a barrier of under 15 meV between them count as one.", "The values without an axis are for grains of all orientations side by side. It can conduct under 5% as well along a as it does at best, so the coefficient there is of little use.", "The highest power factor is sought among the dopings of 10¹⁷ to 10²¹ per cm³ that give the coefficient the carriers' own sign, and leave the Fermi level within 0.5 eV of the gap. At 300, 600 and 900 K it is still rising at one of those limits."]}, "run_times": {"this_property": ["r²SCAN+SOC single point with band energies, 3 runs (12 atoms, 60 k-points): from 9 s (bands at 42 k-points) to 22 s (bands at 153 k-points) on 16 vCPUs (AMD EPYC), summing to 43 s.", "BoltzTraP2, band interpolation and Boltzmann transport (12 atoms, 11 bands, 215 irreducible k-points): 4 s on 4 vCPUs (AMD EPYC).", "BoltzTraP2, band interpolation and search for valleys (12 atoms, 11 bands, 215 irreducible k-points): 2 s on 4 vCPUs (AMD EPYC).", "Together these used 12 vCPU-minutes."]}}